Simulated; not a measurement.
{"material": "amorphous Sc₁O₀.₉₁N₀.₃₉ on Ge", "family": "amorphous insulators on silicon, germanium and other cubic channels", "design": {"channel": "Ge", "host": "Sc", "guest": null, "share": 0.4, "nitrogen": 0.3}, "what": "one periodic stack of amorphous Sc₁O₀.₉₁N₀.₃₉ and Ge(001), with two interfaces", "formula": "Sc59Ge88N27O64", "method": "A stack is periodic, with two abrupt interfaces on Ge(001), and has no native oxide, interlayer, hydrogen or fixed charge. The insulator has just enough extra anions to take the electrons of the faces' cut bonds. The insulator was melted and quenched between the faces by the learned potential PET-MAD, with every mass set to 25 u, under restraints that keep the channel whole, its back bonds free of anions, the anions apart and the film unpolarised. Then r²SCAN relaxed it for up to about eight steps at one k-point, with the channel's inner planes held, and lined up the two sides by the potentials at their atoms. The insulator's edges are medians over 6 cells of the glass alone, which PET-MAD quenched and r²SCAN relaxed. They are from PBE0 with 1/ε∞ of exact exchange, in one snapshot of PET-MAD's zero-point and 300 K vibrations. The channel's edges are HSE06's at r²SCAN's lattice, with the valence edge raised as spin–orbit coupling raises r²SCAN's. The code is our DFT code, but for the channel's lattice and spin–orbit shift and the glass's ε∞, which are VASP's.", "check_against_measurements": {"summary": "This method failed its check, against internal photoemission from one group on 12 channels and photoemission from seven groups on silicon. Between channels, a change in the insulator's conduction edge over the channel's valence edge was 0.68 eV off (root mean square), where 0.5 was allowed and predicting no change gives 0.70. A change of insulator was 0.69 eV off for electrons, against 0.64, and 0.87 for holes, against 0.92. Without silica, both were about twice as far off as predicting no change. Against internal photoemission, the conduction edges of insulators other than silica lay 0.5 eV too low on silicon, on average, and 0.5 eV too high on germanium. Barriers for holes were 0.7 eV too high on average, and Al₂O₃'s and HfO₂'s on silicon 0.9 to 2.3 eV too high. Nine of the alloy channels weren't compared, SiGe among them. The channel's gap, which the barrier for electrons subtracts, is unchecked, as are the density, the permittivity and the bonds.", "properties": {}}, "caveats": ["The potential feels no long-range field, and it sets where the ions near the interface end up, and so the interface's dipole. Melting eight pairs again in r²SCAN moved their mean barriers by up to 0.7 eV, and the standard errors leave that out.", "A stack has a gap if r²SCAN gives it over 0.3 eV at its one k-point. The others are averaged in, and the mean is unsound if they are the majority.", "By our own rule, a cell is partly crystallised if its cations' strongest Bragg peak is over half a perfect crystal's. Glassy ones have 0.15 to 0.4 of it, and some lie between.", "The hybrid's gaps of these glasses can miss those of real films by about 2 eV either way. Silica's is 9.9 eV against a measured 8.9 (Afanas'ev and Stesmans, 2000)."], "this_stack": {"electron_barrier_ev": 1.771, "hole_barrier_ev": 1.579, "r2scan_gap_at_one_k_point_ev": 0.573}, "mean_of_all_stacks": {"electron_barrier_ev": 1.969, "hole_barrier_ev": 1.381, "percent_with_a_gap": 60.0}, "partly_crystallised": false, "strongest_bragg_peak_of_the_cations": 0.206, "mean_atom_of_the_channel_faces": {"bonds_to_insulator_anions": 1.625, "bonds_to_insulator_cations": 0.062, "bonds_along_the_face": 0.25, "share_with_under_four_bonds": 0.125}, "largest_force_left_ev_angstrom": 0.178, "quench_ps": 13.8, "structure_from_learned_potential": {"lattice_angstrom": [[11.361, 0.0, 0.0], [0.0, 11.361, 0.0], [0.0, 0.0, 31.786]], "sites_fractional": [["Ge", 0.9336, 0.9622, 0.4427], ["Ge", 0.2534, 0.2901, 0.4457], ["Ge", 0.0185, 0.5388, 0.4488], ["Ge", 0.2317, 0.7504, 0.4475], ["Ge", 0.532, 0.0273, 0.4512], ["Ge", 0.7444, 0.2412, 0.4568], ["Ge", 0.4869, 0.5074, 0.4597], ["Ge", 0.7867, 0.7947, 0.4573], ["Ge", 0.117, 0.3934, 0.4002], ["Ge", 0.375, 0.1322, 0.4092], ["Ge", 0.11, 0.8808, 0.403], ["Ge", 0.3828, 0.6378, 0.4065], ["Ge", 0.6279, 0.3877, 0.4122], ["Ge", 0.8667, 0.131, 0.4026], ["Ge", 0.6416, 0.8799, 0.4063], ["Ge", 0.8753, 0.6509, 0.4057], ["Ge", 0.9993, 0.2532, 0.3588], ["Ge", 0.2508, 0.0038, 0.3614], ["Ge", 0.0013, 0.7529, 0.3558], ["Ge", 0.2571, 0.5098, 0.3585], ["Ge", 0.5037, 0.256, 0.3623], ["Ge", 0.749, 0.0052, 0.3565], ["Ge", 0.5068, 0.7586, 0.3605], ["Ge", 0.754, 0.5068, 0.3627], ["Ge", 0.125, 0.125, 0.3127], ["Ge", 0.375, 0.375, 0.3127], ["Ge", 0.125, 0.625, 0.3127], ["Ge", 0.375, 0.875, 0.3127], ["Ge", 0.625, 0.125, 0.3127], ["Ge", 0.875, 0.375, 0.3127], ["Ge", 0.625, 0.625, 0.3127], ["Ge", 0.875, 0.875, 0.3127], ["Ge", 0.0, 0.0, 0.2681], ["Ge", 0.25, 0.25, 0.2681], ["Ge", 0.0, 0.5, 0.2681], ["Ge", 0.25, 0.75, 0.2681], ["Ge", 0.5, 0.0, 0.2681], ["Ge", 0.75, 0.25, 0.2681], ["Ge", 0.5, 0.5, 0.2681], ["Ge", 0.75, 0.75, 0.2681], ["Ge", 0.125, 0.375, 0.2234], ["Ge", 0.375, 0.125, 0.2234], ["Ge", 0.125, 0.875, 0.2234], ["Ge", 0.375, 0.625, 0.2234], ["Ge", 0.625, 0.375, 0.2234], ["Ge", 0.875, 0.125, 0.2234], ["Ge", 0.625, 0.875, 0.2234], ["Ge", 0.875, 0.625, 0.2234], ["Ge", 0.0, 0.25, 0.1787], ["Ge", 0.25, 0.0, 0.1787], ["Ge", 0.0, 0.75, 0.1787], ["Ge", 0.25, 0.5, 0.1787], ["Ge", 0.5, 0.25, 0.1787], ["Ge", 0.75, 0.0, 0.1787], ["Ge", 0.5, 0.75, 0.1787], ["Ge", 0.75, 0.5, 0.1787], ["Ge", 0.125, 0.125, 0.134], ["Ge", 0.375, 0.375, 0.134], ["Ge", 0.125, 0.625, 0.134], ["Ge", 0.375, 0.875, 0.134], ["Ge", 0.625, 0.125, 0.134], ["Ge", 0.875, 0.375, 0.134], ["Ge", 0.625, 0.625, 0.134], ["Ge", 0.875, 0.875, 0.134], ["Ge", 0.0127, 0.9829, 0.0888], ["Ge", 0.2618, 0.2434, 0.0869], ["Ge", 0.0023, 0.4958, 0.0887], ["Ge", 0.2493, 0.7538, 0.0879], ["Ge", 0.5049, 0.9956, 0.0874], ["Ge", 0.761, 0.2422, 0.0907], ["Ge", 0.508, 0.4879, 0.09], ["Ge", 0.7535, 0.7505, 0.0875], ["Ge", 0.1292, 0.3702, 0.0446], ["Ge", 0.4089, 0.1321, 0.0382], ["Ge", 0.1323, 0.8687, 0.0348], ["Ge", 0.3801, 0.6199, 0.0514], ["Ge", 0.6365, 0.3552, 0.0436], ["Ge", 0.8807, 0.1053, 0.0488], ["Ge", 0.6266, 0.8707, 0.0404], ["Ge", 0.8926, 0.6329, 0.0434], ["Ge", 0.0298, 0.2058, 0.0061], ["Ge", 0.2679, 0.0152, 0.996], ["Ge", 0.0292, 0.7143, 0.9866], ["Ge", 0.2483, 0.5149, 0.0048], ["Ge", 0.5906, 0.2018, 0.9864], ["Ge", 0.7391, 0.0176, 0.9984], ["Ge", 0.5157, 0.7116, 0.0018], ["Ge", 0.733, 0.524, 0.0117], ["N", 0.1375, 0.8778, 0.8265], ["N", 0.2017, 0.129, 0.621], ["O", 0.9587, 0.1931, 0.9566], ["N", 0.5677, 0.022, 0.7574], ["N", 0.5861, 0.2823, 0.9378], ["O", 0.724, 0.6563, 0.8699], ["O", 0.4614, 0.5266, 0.6087], ["O", 0.452, 0.7228, 0.7937], ["O", 0.8776, 0.8781, 0.8757], ["O", 0.9723, 0.0355, 0.4918], ["Sc", 0.9376, 0.0342, 0.9179], ["Sc", 0.8486, 0.4624, 0.8397], ["O", 0.2546, 0.1649, 0.7334], ["Sc", 0.5086, 0.8446, 0.7496], ["Sc", 0.6133, 0.4284, 0.7839], ["Sc", 0.1658, 0.0254, 0.7856], ["O", 0.7542, 0.0177, 0.5523], ["O", 0.3081, 0.4183, 0.7341], ["Sc", 0.7192, 0.8165, 0.6634], ["Sc", 0.3129, 0.9951, 0.7124], ["Sc", 0.9281, 0.177, 0.8253], ["N", 0.3924, 0.8266, 0.6942], ["O", 0.7228, 0.708, 0.5682], ["N", 0.9571, 0.5141, 0.4993], ["O", 0.0469, 0.0616, 0.5673], ["N", 0.951, 0.7107, 0.936], ["O", 0.3319, 0.3236, 0.6562], ["O", 0.2493, 0.0763, 0.5233], ["Sc", 0.4565, 0.8803, 0.9126], ["N", 0.6618, 0.7847, 0.7247], ["O", 0.0249, 0.2174, 0.6839], ["Sc", 0.7125, 0.6199, 0.724], ["Sc", 0.4652, 0.3712, 0.7028], ["Sc", 0.8025, 0.588, 0.6133], ["Sc", 0.0427, 0.6332, 0.5379], ["Sc", 0.6705, 0.2366, 0.8784], ["O", 0.4204, 0.7491, 0.9583], ["N", 0.6194, 0.5962, 0.9814], ["Sc", 0.0433, 0.5544, 0.9169], ["Sc", 0.596, 0.0914, 0.545], ["N", 0.1435, 0.602, 0.9736], ["O", 0.4559, 0.0364, 0.5845], ["O", 0.0351, 0.1351, 0.7764], ["O", 0.9739, 0.6155, 0.8229], ["O", 0.2045, 0.877, 0.5672], ["O", 0.8256, 0.9463, 0.9588], ["Sc", 0.5488, 0.6753, 0.5778], ["Sc", 0.0551, 0.8062, 0.8814], ["O", 0.9457, 0.5546, 0.5816], ["O", 0.112, 0.4299, 0.6527], ["Sc", 0.4697, 0.6504, 0.672], ["N", 0.7227, 0.3297, 0.8243], ["N", 0.8741, 0.9705, 0.7015], ["Sc", 0.4356, 0.1979, 0.6226], ["Sc", 0.1179, 0.9573, 0.5154], ["Sc", 0.523, 0.4541, 0.9472], ["O", 0.0957, 0.9422, 0.9165], ["N", 0.835, 0.1995, 0.6105], ["O", 0.9004, 0.7986, 0.7691], ["O", 0.7447, 0.1901, 0.7203], ["Sc", 0.9652, 0.8132, 0.6846], ["Sc", 0.9148, 0.1297, 0.7276], ["O", 0.5638, 0.2669, 0.6612], ["N", 0.1972, 0.0746, 0.6498], ["O", 0.748, 0.563, 0.785], ["Sc", 0.4862, 0.9134, 0.6356], ["O", 0.8113, 0.2668, 0.5077], ["N", 0.7105, 0.4519, 0.5826], ["O", 0.0671, 0.1429, 0.8722], ["O", 0.4216, 0.0698, 0.669], ["O", 0.4915, 0.5072, 0.8162], ["N", 0.1274, 0.8077, 0.645], ["O", 0.3557, 0.4075, 0.461], ["N", 0.5799, 0.7384, 0.6359], ["Sc", 0.8108, 0.7135, 0.8151], ["O", 0.4169, 0.7973, 0.5796], ["Sc", 0.5895, 0.1078, 0.6984], ["Sc", 0.2171, 0.7479, 0.6949], ["Sc", 0.8761, 0.4162, 0.5426], ["O", 0.5555, 0.2451, 0.5759], ["O", 0.0631, 0.6761, 0.7174], ["Sc", 0.0469, 0.901, 0.5992], ["O", 0.6279, 0.88, 0.905], ["O", 0.287, 0.2107, 0.9007], ["N", 0.999, 0.3566, 0.8348], ["Sc", 0.1658, 0.3202, 0.7023], ["Sc", 0.9773, 0.3036, 0.6309], ["N", 0.541, 0.5317, 0.7199], ["Sc", 0.3246, 0.6269, 0.9196], ["O", 0.3451, 0.9434, 0.7763], ["Sc", 0.3734, 0.56, 0.7739], ["N", 0.8759, 0.8748, 0.6198], ["O", 0.5052, 0.9754, 0.5038], ["O", 0.1184, 0.3744, 0.9157], ["O", 0.6273, 0.1424, 0.477], ["Sc", 0.7343, 0.984, 0.8492], ["O", 0.222, 0.6532, 0.7859], ["O", 0.8584, 0.42, 0.6547], ["O", 0.15, 0.6281, 0.4745], ["O", 0.5943, 0.1083, 0.8438], ["Sc", 0.3611, 0.9362, 0.5395], ["Sc", 0.7665, 0.9183, 0.756], ["Sc", 0.3093, 0.8058, 0.823], ["O", 0.2435, 0.4022, 0.8141], ["O", 0.1747, 0.1497, 0.9852], ["Sc", 0.7177, 0.3212, 0.6293], ["Sc", 0.5413, 0.4196, 0.5649], ["Sc", 0.2552, 0.7352, 0.6005], ["O", 0.2934, 0.623, 0.6547], ["N", 0.4717, 0.5294, 0.517], ["Sc", 0.2766, 0.4634, 0.6213], ["N", 0.8429, 0.6602, 0.6761], ["O", 0.2099, 0.5853, 0.5662], ["Sc", 0.331, 0.2791, 0.7755], ["Sc", 0.7787, 0.7799, 0.9157], ["O", 0.0109, 0.2981, 0.5643], ["O", 0.1674, 0.6556, 0.8884], ["N", 0.6439, 0.9871, 0.6535], ["N", 0.3435, 0.4541, 0.9627], ["O", 0.2809, 0.1499, 0.8194], ["Sc", 0.6709, 0.173, 0.781], ["Sc", 0.071, 0.7656, 0.7775], ["Sc", 0.8175, 0.8472, 0.5576], ["O", 0.1861, 0.3133, 0.4965], ["N", 0.5087, 0.2826, 0.7602], ["N", 0.8097, 0.0649, 0.7954], ["O", 0.3757, 0.9605, 0.8613], ["Sc", 0.9864, 0.5305, 0.6888], ["O", 0.051, 0.4318, 0.7375], ["O", 0.4794, 0.5462, 0.8991], ["O", 0.8856, 0.4549, 0.9036], ["Sc", 0.5429, 0.6469, 0.8518], ["O", 0.3274, 0.9877, 0.9447], ["Sc", 0.0913, 0.4861, 0.7961], ["Sc", 0.9535, 0.2961, 0.9044], ["Sc", 0.2476, 0.2997, 0.949], ["Sc", 0.8138, 0.0372, 0.6416], ["Sc", 0.228, 0.0417, 0.8893], ["Sc", 0.2877, 0.4673, 0.5206], ["Sc", 0.1731, 0.2188, 0.5487], ["Sc", 0.8945, 0.142, 0.5493], ["O", 0.3991, 0.7422, 0.8757], ["O", 0.2624, 0.8502, 0.489], ["O", 0.9931, 0.8101, 0.5427], ["N", 0.8273, 0.1478, 0.8844], ["O", 0.6929, 0.8452, 0.8132], ["O", 0.2994, 0.349, 0.5691], ["Sc", 0.4454, 0.056, 0.8122], ["O", 0.1518, 0.8971, 0.7343], ["Sc", 0.1749, 0.2847, 0.8552]]}, "structure_after_r2scan": {"lattice_angstrom": [[11.361, 0.0, 0.0], [0.0, 11.361, 0.0], [0.0, 0.0, 31.786]], "sites_fractional": [["Ge", 0.9334, 0.954, 0.4401], ["Ge", 0.2574, 0.2889, 0.4464], ["Ge", 0.0138, 0.5306, 0.4444], ["Ge", 0.2271, 0.7423, 0.4419], ["Ge", 0.5273, 0.0183, 0.4476], ["Ge", 0.7409, 0.2281, 0.4539], ["Ge", 0.4901, 0.4965, 0.454], ["Ge", 0.7846, 0.7896, 0.454], ["Ge", 0.1199, 0.3867, 0.4001], ["Ge", 0.3726, 0.1301, 0.4083], ["Ge", 0.1105, 0.8774, 0.4002], ["Ge", 0.3826, 0.6308, 0.405], ["Ge", 0.6287, 0.3788, 0.4093], ["Ge", 0.868, 0.1249, 0.4012], ["Ge", 0.6379, 0.8758, 0.4041], ["Ge", 0.8715, 0.6435, 0.4035], ["Ge", 0.9991, 0.251, 0.3579], ["Ge", 0.2495, 0.0027, 0.3598], ["Ge", 0.9975, 0.7491, 0.3547], ["Ge", 0.2557, 0.5059, 0.3576], ["Ge", 0.5022, 0.2521, 0.3607], ["Ge", 0.7467, 0.0022, 0.3556], ["Ge", 0.504, 0.7554, 0.3588], ["Ge", 0.7523, 0.5029, 0.3605], ["Ge", 0.125, 0.125, 0.3127], ["Ge", 0.375, 0.375, 0.3127], ["Ge", 0.125, 0.625, 0.3127], ["Ge", 0.375, 0.875, 0.3127], ["Ge", 0.625, 0.125, 0.3127], ["Ge", 0.875, 0.375, 0.3127], ["Ge", 0.625, 0.625, 0.3127], ["Ge", 0.875, 0.875, 0.3127], ["Ge", 0.0, 0.0, 0.2681], ["Ge", 0.25, 0.25, 0.2681], ["Ge", 0.0, 0.5, 0.2681], ["Ge", 0.25, 0.75, 0.2681], ["Ge", 0.5, 0.0, 0.2681], ["Ge", 0.75, 0.25, 0.2681], ["Ge", 0.5, 0.5, 0.2681], ["Ge", 0.75, 0.75, 0.2681], ["Ge", 0.125, 0.375, 0.2234], ["Ge", 0.375, 0.125, 0.2234], ["Ge", 0.125, 0.875, 0.2234], ["Ge", 0.375, 0.625, 0.2234], ["Ge", 0.625, 0.375, 0.2234], ["Ge", 0.875, 0.125, 0.2234], ["Ge", 0.625, 0.875, 0.2234], ["Ge", 0.875, 0.625, 0.2234], ["Ge", 0.0, 0.25, 0.1787], ["Ge", 0.25, 0.0, 0.1787], ["Ge", 0.0, 0.75, 0.1787], ["Ge", 0.25, 0.5, 0.1787], ["Ge", 0.5, 0.25, 0.1787], ["Ge", 0.75, 0.0, 0.1787], ["Ge", 0.5, 0.75, 0.1787], ["Ge", 0.75, 0.5, 0.1787], ["Ge", 0.125, 0.125, 0.134], ["Ge", 0.375, 0.375, 0.134], ["Ge", 0.125, 0.625, 0.134], ["Ge", 0.375, 0.875, 0.134], ["Ge", 0.625, 0.125, 0.134], ["Ge", 0.875, 0.375, 0.134], ["Ge", 0.625, 0.625, 0.134], ["Ge", 0.875, 0.875, 0.134], ["Ge", 0.0084, 0.9855, 0.0882], ["Ge", 0.2584, 0.2445, 0.0863], ["Ge", 0.9989, 0.4976, 0.0888], ["Ge", 0.2468, 0.7547, 0.0883], ["Ge", 0.5012, 0.9976, 0.0873], ["Ge", 0.757, 0.2448, 0.0902], ["Ge", 0.505, 0.4896, 0.0895], ["Ge", 0.751, 0.7512, 0.0872], ["Ge", 0.122, 0.3685, 0.044], ["Ge", 0.4011, 0.1318, 0.0372], ["Ge", 0.1242, 0.866, 0.0343], ["Ge", 0.3716, 0.6167, 0.0508], ["Ge", 0.6266, 0.3518, 0.0424], ["Ge", 0.8718, 0.1043, 0.0478], ["Ge", 0.6193, 0.868, 0.0402], ["Ge", 0.8876, 0.6325, 0.0423], ["Ge", 0.0171, 0.2058, 0.0044], ["Ge", 0.2558, 0.0145, 0.997], ["Ge", 0.0203, 0.7115, 0.9845], ["Ge", 0.2384, 0.5126, 0.004], ["Ge", 0.5822, 0.1986, 0.9839], ["Ge", 0.7303, 0.0141, 0.9976], ["Ge", 0.5063, 0.7083, 0.0013], ["Ge", 0.7197, 0.5268, 0.0133], ["N", 0.1189, 0.8647, 0.8233], ["N", 0.1991, 0.0879, 0.6209], ["O", 0.9446, 0.1948, 0.9546], ["N", 0.5403, 0.014, 0.7454], ["N", 0.5778, 0.2758, 0.9347], ["O", 0.7053, 0.645, 0.8687], ["O", 0.4468, 0.4752, 0.5864], ["O", 0.4324, 0.6996, 0.7949], ["O", 0.8529, 0.842, 0.8656], ["O", 0.9706, 0.022, 0.4898], ["Sc", 0.9255, 0.0392, 0.9178], ["Sc", 0.839, 0.4548, 0.8367], ["O", 0.2578, 0.1493, 0.7332], ["Sc", 0.5146, 0.8266, 0.7575], ["Sc", 0.6085, 0.4185, 0.7829], ["Sc", 0.1528, 0.0039, 0.7786], ["O", 0.7553, 0.9939, 0.5511], ["O", 0.3105, 0.4061, 0.7342], ["Sc", 0.7099, 0.7856, 0.6556], ["Sc", 0.3635, 0.9978, 0.7165], ["Sc", 0.9074, 0.1699, 0.8203], ["N", 0.3905, 0.8207, 0.6968], ["O", 0.7175, 0.6826, 0.5683], ["N", 0.9607, 0.4956, 0.4952], ["O", 0.0351, 0.0283, 0.567], ["N", 0.937, 0.705, 0.9352], ["O", 0.3349, 0.3067, 0.6585], ["O", 0.2392, 0.0488, 0.5217], ["Sc", 0.4416, 0.8717, 0.913], ["N", 0.6419, 0.761, 0.7176], ["O", 0.0314, 0.1955, 0.6814], ["Sc", 0.723, 0.6057, 0.725], ["Sc", 0.4721, 0.3565, 0.7026], ["Sc", 0.815, 0.568, 0.6096], ["Sc", 0.0534, 0.6114, 0.5328], ["Sc", 0.6601, 0.2217, 0.8736], ["O", 0.4098, 0.7425, 0.9582], ["N", 0.6095, 0.5936, 0.9804], ["Sc", 0.0331, 0.5504, 0.9152], ["Sc", 0.5912, 0.064, 0.5428], ["N", 0.1377, 0.6021, 0.9715], ["O", 0.4487, 0.0162, 0.5797], ["O", 0.0204, 0.1168, 0.7729], ["O", 0.9611, 0.6077, 0.8209], ["O", 0.2004, 0.8428, 0.5634], ["O", 0.8089, 0.9476, 0.9555], ["Sc", 0.541, 0.6463, 0.5752], ["Sc", 0.0357, 0.7976, 0.8775], ["O", 0.9579, 0.534, 0.5775], ["O", 0.1169, 0.4087, 0.651], ["Sc", 0.4794, 0.6565, 0.6837], ["N", 0.7248, 0.31, 0.8205], ["N", 0.8665, 0.9501, 0.6952], ["Sc", 0.4312, 0.1944, 0.616], ["Sc", 0.1098, 0.9298, 0.513], ["Sc", 0.5113, 0.4467, 0.9473], ["O", 0.0727, 0.9356, 0.9131], ["N", 0.8369, 0.1768, 0.6104], ["O", 0.8782, 0.7697, 0.7625], ["O", 0.7391, 0.176, 0.7154], ["Sc", 0.96, 0.7864, 0.6814], ["Sc", 0.9088, 0.1119, 0.7216], ["O", 0.5655, 0.2533, 0.6554], ["N", 0.2004, 0.0334, 0.6493], ["O", 0.7412, 0.5519, 0.7873], ["Sc", 0.4791, 0.896, 0.6307], ["O", 0.8052, 0.2539, 0.5048], ["N", 0.7308, 0.4249, 0.5813], ["O", 0.0521, 0.143, 0.8729], ["O", 0.4302, 0.059, 0.662], ["O", 0.486, 0.4887, 0.8179], ["N", 0.1263, 0.7755, 0.6423], ["O", 0.3615, 0.4006, 0.4625], ["N", 0.5615, 0.7114, 0.6334], ["Sc", 0.7983, 0.7084, 0.8164], ["O", 0.4156, 0.7749, 0.5741], ["Sc", 0.5999, 0.088, 0.6865], ["Sc", 0.2164, 0.7424, 0.695], ["Sc", 0.8886, 0.3955, 0.5397], ["O", 0.5519, 0.2227, 0.5667], ["O", 0.0624, 0.6548, 0.7157], ["Sc", 0.0452, 0.8652, 0.5954], ["O", 0.6121, 0.8659, 0.9019], ["O", 0.2729, 0.2043, 0.901], ["N", 0.9913, 0.3475, 0.8322], ["Sc", 0.1693, 0.2984, 0.7013], ["Sc", 0.9841, 0.2794, 0.6287], ["N", 0.5634, 0.5062, 0.7186], ["Sc", 0.3106, 0.6211, 0.9202], ["O", 0.3384, 0.9247, 0.7807], ["Sc", 0.3485, 0.5331, 0.7812], ["N", 0.874, 0.8374, 0.6155], ["O", 0.4976, 0.9608, 0.4988], ["O", 0.1082, 0.3728, 0.914], ["O", 0.6261, 0.1273, 0.4732], ["Sc", 0.7214, 0.9695, 0.8433], ["O", 0.2024, 0.635, 0.7883], ["O", 0.8712, 0.3987, 0.6533], ["O", 0.1318, 0.6319, 0.4665], ["O", 0.581, 0.0932, 0.8387], ["Sc", 0.3547, 0.9128, 0.5357], ["Sc", 0.7625, 0.8978, 0.748], ["Sc", 0.2892, 0.7881, 0.8235], ["O", 0.2388, 0.3972, 0.8128], ["O", 0.1592, 0.1456, 0.9837], ["Sc", 0.7291, 0.3049, 0.6317], ["Sc", 0.5802, 0.3908, 0.5526], ["Sc", 0.2601, 0.707, 0.5996], ["O", 0.313, 0.6039, 0.6536], ["N", 0.5034, 0.5147, 0.5102], ["Sc", 0.2813, 0.441, 0.6232], ["N", 0.8418, 0.6375, 0.6732], ["O", 0.2196, 0.5583, 0.5626], ["Sc", 0.3299, 0.2671, 0.7746], ["Sc", 0.7601, 0.7651, 0.913], ["O", 0.0104, 0.2693, 0.5611], ["O", 0.1547, 0.652, 0.8863], ["N", 0.6434, 0.9588, 0.643], ["N", 0.3322, 0.4483, 0.9623], ["O", 0.2682, 0.1426, 0.8195], ["Sc", 0.6507, 0.1535, 0.7741], ["Sc", 0.055, 0.7456, 0.775], ["Sc", 0.8146, 0.8197, 0.5534], ["O", 0.2019, 0.2981, 0.4985], ["N", 0.5048, 0.2738, 0.7604], ["N", 0.7943, 0.0435, 0.7895], ["O", 0.3538, 0.953, 0.8646], ["Sc", 0.9939, 0.5081, 0.6865], ["O", 0.0531, 0.4108, 0.7357], ["O", 0.4649, 0.5393, 0.9001], ["O", 0.8783, 0.4515, 0.9003], ["Sc", 0.5268, 0.6349, 0.8515], ["O", 0.3085, 0.9801, 0.9458], ["Sc", 0.0804, 0.4749, 0.7943], ["Sc", 0.9483, 0.2946, 0.9004], ["Sc", 0.2336, 0.2964, 0.9486], ["Sc", 0.8146, 0.0044, 0.6326], ["Sc", 0.2084, 0.0358, 0.8907], ["Sc", 0.327, 0.4391, 0.5307], ["Sc", 0.1729, 0.1935, 0.547], ["Sc", 0.893, 0.1199, 0.5471], ["O", 0.3846, 0.7344, 0.8761], ["O", 0.2583, 0.8358, 0.4845], ["O", 0.9885, 0.7842, 0.5372], ["N", 0.8121, 0.127, 0.8786], ["O", 0.6628, 0.8321, 0.8041], ["O", 0.2949, 0.3004, 0.5755], ["Sc", 0.4189, 0.0445, 0.8175], ["O", 0.1323, 0.8716, 0.7343], ["Sc", 0.1666, 0.2758, 0.8536]]}, "definitions": "The barrier for holes is the channel's valence edge less the insulator's, and that for electrons is the insulator's conduction edge less the channel's. By our own rule, the glass's valence edge passes over one filled level for every 20 anions, which in oxides usually puts it 0.2 to 0.7 eV under the highest, and with nitrogen can put it further. Its conduction edge passes over up to as many empty levels that are spread over fewer than ten atoms.", "run_times": ["r²SCAN and HSE06 on the channel's crystal in our DFT code (8 atoms): 44 s on 16 vCPUs (Intel Xeon).", "melt, quench and vibrations of the glass with PET-MAD, 6 runs (106 atoms): 2,208 to 2,354 s each on 4 vCPUs (AMD EPYC).", "r²SCAN relaxation of the glass in our DFT code, 6 runs (106 atoms): 88 to 335 s each on 16 vCPUs (AMD EPYC, Intel Xeon).", "levels of the glass in our DFT code, once with HSE06 and twice with dielectric-dependent PBE0, 6 runs (106 atoms): 229 to 548 s each on 16 vCPUs (AMD EPYC, Intel Xeon).", "melt and quench of the insulator on the channel with PET-MAD, 10 runs (238 atoms): 615 to 1,277 s each on 16 vCPUs (AMD EPYC, Intel Xeon).", "r²SCAN relaxation of the stack in our DFT code, 10 runs (238 atoms): 431 to 887 s each on 16 vCPUs (Intel Xeon)."]}